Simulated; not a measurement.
{"formula": "Pr2InGe2", "space_group": "P4/mbm", "property": "electron–phonon coupling and superconductivity", "method": {"name": "Harmonic phonons and their coupling to the electrons by linear response in r²SCAN, without spin–orbit coupling, and then the isotropic Eliashberg equations, with an assumed μ* of 0.13, the conventional value (arXiv:cond-mat/9604124), which we take at the phonons' root mean square energy", "program": "our DFT code", "known_error": "In our tests on 39 superconductors it gave 0.3 to 5.5 times the measured transition temperature, and typically 1.3 times, on 20 its λ was typically 1.5 times the value inferred from experiment, and a few metals that hardly superconduct, or don't, got transitions of up to 12 K, but no crystal in those tests has 4f moments."}, "notes": ["The mesh of phonons stands for a supercell 14 Å wide. The electrons' smearing of 0.4 eV, with which the phonons were calculated, can hide a weak charge-density wave. For the sums over the Fermi surface, the phonons and their coupling were interpolated onto a much denser mesh.", "The 4f moments of Pr, which would break the pairs and could remove any transition, are left out.", "Our own script gets the gap at 0 K, which is Δ and not 2Δ, from the isotropic transition by Mitrović's fit, the coherence length from that gap, and the penetration depth from λ and the plasma energy, as means over directions for a crystal without defects.", "The remaining notes are on the crystal's structure and ground state.", "Pr is calculated as trivalent, with its 4f electrons held in the core, so their moment and levels are left out. Its PAW file is pslibrary's, regenerated with an added f projector that was set by agreement with VASP."], "caution": "Some of these results are doubtful; see the notes after them.", "values": {"electron_phonon_coupling_lambda": 0.51, "lambda_by_the_element_that_moves": {"Pr": 0.21, "In": 0.12, "Ge": 0.18}, "three_lowest_branches_share_of_lambda_percent": 19, "most_strongly_coupled_share_of_the_zone_that_gives_half_of_lambda_percent": 46, "superconducting_temperature_without_4f_moments_K": 0.92, "superconducting_temperature_at_other_mu_star_without_4f_moments_K": {"0.10": 1.6, "0.16": 0.48}, "superconducting_temperature_anisotropic_without_4f_moments_K": 1.0, "superconducting_temperature_by_mcmillans_formula_without_4f_moments_K": 1.1, "superconducting_temperature_by_allen_and_dynes_formula_without_4f_moments_K": 1.1, "superconducting_gap_without_4f_moments_meV": 0.14, "gap_spread_without_4f_moments_percent": 59, "london_penetration_depth_without_4f_moments_nm": 71, "coherence_length_without_4f_moments_nm": 520, "sommerfeld_coefficient_with_phonon_enhancement_mJ_per_K2_per_mol_of_formula_units": 7.3, "states_of_both_spins_at_fermi_level_per_eV_per_atom": 0.41, "plasma_energy_eV": 3.4, "root_mean_square_fermi_speed_1e6_m_per_s": 0.53, "coupling_weighted_logarithmic_mean_phonon_energy_meV": 11, "coupling_weighted_root_mean_square_phonon_energy_meV": 14, "lambda_times_mean_square_phonon_energy_meV2": 93, "phonon_energy_below_which_half_of_lambda_lies_meV": 11, "highest_phonon_energy_meV": 28}, "structure": {"cell": {"a": 7.609, "c": 4.386}, "sites": [["Pr", "4g", 0.1805, 0.6805, 0], ["In", "2b", 0, 0, 0.5], ["Ge", "4h", 0.3834, 0.8834, 0.5]], "relaxed_in": "r²SCAN", "starting_structure": "a measured one from the Crystallography Open Database"}, "ground_state": {"method": "r²SCAN", "program": "our DFT code", "energy_above_hull_meV_per_atom": 0, "magnetic_order_without_4f_moments": "none"}, "notes_on_the_results": {"notes": ["The anisotropic transition temperature is from equations that let the gap vary over the Fermi surface, and follow the density of states away from the Fermi level. At a quarter of that temperature, the middle 90% of the states at the Fermi level have gaps of 0.11 to 0.20 meV, a spread of 59% of their mean.", "With an eighth of the points on the mesh for the Fermi surface, λ comes out within 1%, and the transition within 0.1 K. The full mesh's density of states is within 3% of the converged one. The phonons' own mesh wasn't refined. At q = (0.5, 0, 0) and q = (0.5, 0, 0.5) in the reciprocal axes of the cell that is given, where a distortion would double the primitive cell, the phonons are merely interpolated, so an instability there could be missed."]}, "run_times": {"this_property": ["Our DFT code, r²SCAN single point, 2 runs (10 atoms): 6 s (54 k-points) and 14 s (350 k-points) on 4 vCPUs (AMD EPYC).", "Our DFT code, r²SCAN relaxation (10 atoms, 160 k-points, 2 steps): 6 s on 16 vCPUs (AMD EPYC).", "Our DFT code, r²SCAN DFPT electron–phonon coupling with its ground state, Boltzmann resistivity and Eliashberg equations (10 atoms, 64 k-points, 8-point q-mesh, 1,728-point fine k- and q-mesh): 59 min on 60 vCPUs (Intel Xeon).", "Together these used 59 vCPU-hours."]}}